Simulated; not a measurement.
{"formula": "LiCaCoF6", "space_group": "C2/c", "property": "refractive index and optical absorption", "method": {"name": "r²SCAN+U by independent particles, moved to HSE06's gap, without excitons, local fields, phonons or spin–orbit coupling", "program": "dft", "known_error": "We have no test on magnets, and in our tests on 54 other crystals with direct gaps over 1.2 eV, it missed the refractive index measured below the gap by 3% on average."}, "notes": ["In a magnet one shift for all transitions is crude, and those within an ion's own shell, which colour many such crystals, are missing.", "The onsets share the error of HSE06's gap. In our tests on 44 magnetic insulators of 3d metals, HSE06 missed the measured gap, mostly an edge of absorption, by 0.7 eV on average, and was usually too wide.", "Coordinates of k are in the reciprocal axes of the conventional cell.", "The remaining notes are on the crystal's structure and ground state.", "In our tests on five chlorides and bromides, the gap in r²SCAN with a U was up to 1.5 eV too narrow. We have tested no fluoride, whose gap may be several eV too narrow.", "r²SCAN+U can choose the wrong magnetic order, or give one to a crystal that really has none.", "With a U, an order of the d orbitals can distort a crystal far more than it really does."], "caution": "The crystal's structure or ground state is in some doubt; see the notes after the results.", "values": {"refractive_index_at_long_wavelengths": 1.51, "electronic_permittivity": 2.27, "refractive_index_at_589_nm": 1.52, "refractive_index_at_589_nm_by_polarisation": {"at 40° from c": 1.51, "at 40° from a": 1.53, "along b": 1.54}, "birefringence_at_long_wavelengths": 0.027, "birefringence_at_589_nm": 0.03, "abbe_number": 38, "onset_of_direct_absorption_at_1_per_μm_eV": 4.21, "onset_above_band_gap_eV": 0.11, "onset_of_direct_absorption_at_10_per_μm_eV": 5.16, "direct_absorption_at_589_nm_per_μm": 0, "efficiency_of_an_ideal_solar_cell_0.5_μm_thick_by_direct_absorption_percent": 0.0}, "structure": {"cell": {"a": 5.115, "b": 8.706, "c": 9.84, "beta": 90.2}, "sites": [["Li", "4e", 0, 0.3306, 0.25], ["Ca", "4a", 0, 0, 0], ["Co", "4e", 0, 0.6668, 0.25], ["F", "8f", 0.1446, 0.493, 0.8599], ["F", "8f", 0.1697, 0.1849, 0.8611], ["F", "8f", 0.1872, 0.1744, 0.3602]], "relaxed_in": "r²SCAN+U (U = 2.3 eV on Co)", "starting_structure": "a calculated one from the Materials Project"}, "ground_state": {"method": "r²SCAN+U", "program": "dft", "energy_above_hull_meV_per_atom": 7, "magnetic_order": "antiferromagnetic", "kind_of_order_is_decided_in_this_method": false}, "notes_on_the_results": {"notes": ["Every transition is moved up by 1.61 eV, which makes the least direct gap 4.09 eV, as in HSE06. That is also its band gap.", "The transition across r²SCAN+U's least direct gap, at the zone-boundary point k = (0, 1, 0.5), is forbidden or nearly so: its Kane energy 2|p|²/m is under 0.01 eV. No transition at that point up to 3.0 eV higher has a mean Kane energy of 1 eV.", "Some polarisation reaches 1 per μm at 4.19 eV, and at 4.45 eV all of them do, a spread of 0.26 eV. The first polarisation lies along b and the last along b, 0° apart. In between, the strongest absorption falls back to 1.3 per μm, at 4.32 eV.", "Up to 11 eV, the mean ε₂, smoothed by 0.1 eV, has peaks of 1.4 at 5.6 eV, 0.97 at 7.0 eV, 1.6 at 7.9 eV and 0.64 at 9.0 eV.", "The remaining notes are on the crystal's structure and ground state.", "The crystal's relaxation began in space group P-31c with 18 atoms in the primitive cell, and didn't keep that symmetry.", "The magnetic order is undecided, since the lowest states are too close to rank with confidence.", "The gap depends on the order: in r²SCAN+U and on the same k-points, another state, with a net moment of 4.0 μB per formula unit, has a gap that is 0.06 eV narrower."]}, "run_times": {"this_property": ["HSE06 single point with band energies (18 atoms, 32 k-points, bands at 3 k-points, spin-polarised): 43 s on 16 vCPUs (AMD EPYC).", "r²SCAN+U single point with independent-particle optics (18 atoms, 180 k-points, 142 bands, k·p interpolation between the k-points, spin-polarised): 89 s on 16 vCPUs (AMD EPYC).", "r²SCAN+U single point with independent-particle optics (18 atoms, 180 k-points, 1 k-point for the optics, 46 empty bands, spin-polarised): 71 s on 16 vCPUs (AMD EPYC).", "Together these used 54 vCPU-minutes."]}}